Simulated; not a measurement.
{"formula": "TmTl", "space_group": "Pm-3m", "property": "surface energy and work function", "of": {"face": "(1 0 0)", "terminations": ["Tl, with Tm at 1.86 Å beneath it as cut", "Tm, with Tl at 1.86 Å beneath it as cut"]}, "method": {"name": "r²SCAN on a slab", "program": "our DFT code", "known_error": "In our r²SCAN tests, work functions were 0.2 eV too low on average and up to 0.7 (37 faces of 16 crystals), and five elements' mean surface energies within 21% of measurement; compounds' are untested."}, "notes": ["The surface stress is rough: in our test on one face of a metal, it went from 0.8 to 1.9 N/m with the mesh and the thickness.", "The cut breaks 28.8 Tm–Tl (3.23 Å), 7.2 Tl–Tl (3.73 Å) and 7.2 Tm–Tm (3.73 Å) bonds per nm², for the two new faces together.", "The slab's two sides differ, so its energy and stress are their means, and any pair of numbers is in the order of the terminations.", "The slab is bare and stoichiometric. A learned potential (PET-OMat) chose its cut and starting positions, from which r²SCAN relaxed it, with its middle held. A reconstruction may have been missed, and no other thickness was tried.", "The values leave out spin–orbit coupling.", "The remaining notes are on the crystal's structure and ground state.", "A real form can lie above another if it is made at high pressure or temperature. DFT can also misrank two forms, as r²SCAN puts rutile above anatase, and hcp Co above bcc.", "Tm is calculated as trivalent, with its 4f electrons held in the core, so their moment and levels are left out. Its PAW file is pslibrary's, regenerated with an added f projector that was set by agreement with VASP.", "The ground state's values with spin–orbit coupling are our DFT code's without it, plus the changes that VASP finds in r²SCAN, since our DFT code can't add it with our PAW files that hold 4f electrons in the core."], "caution": "Some of these results are doubtful; see the notes after them.", "values": {"mean_surface_energy_J_per_m2": 1.15, "work_function_eV": [4.04, 3.4], "mean_tensile_surface_stress_averaged_over_directions_N_per_m": 0.6, "outer_atoms_move_out_from_slab_middle_A": [{"Tl": -0.1}, {"Tm": -0.1}]}, "structure": {"cell": {"a": 3.728}, "sites": [["Tm", "1a", 0, 0, 0], ["Tl", "1b", 0.5, 0.5, 0.5]], "relaxed_in": "r²SCAN", "starting_structure": "a measured one from the Crystallography Open Database", "slab": {"atoms": 8, "thickness_A": 14.9, "surface_cell": {"a": 3.73, "b": 3.73, "gamma": 90.0}}}, "ground_state": {"method": "r²SCAN", "program": "our DFT code", "energy_above_hull_meV_per_atom": 23, "magnetic_order_without_4f_moments": "none"}, "notes_on_the_results": {"notes": ["The final run, on a finer mesh than the relaxation's, leaves forces of up to 0.09 eV/Å, so the moves are rough.", "Another cut of this face gives 1.17 J/m².", "The remaining notes are on the crystal's structure and ground state.", "The crystal lies 23 meV per atom above another structure of this formula, one built by analogy with a form of TmGa, in space group Cmcm."]}, "run_times": {"this_property": ["The learned potential PET-OMat, first guess at the structure, which DFT may not use (2 atoms): 7 s on 4 vCPUs (Intel Xeon).", "The learned potential PET-OMat, screening and relaxations of candidate slabs, 3 runs (at most 112 atoms): from 16 s (1 face) to 37 s (7 faces) on 16 vCPUs, summing to 77 s.", "Our DFT code, r²SCAN relaxation in a fixed cell, 4 runs (cell with vacuum): from 16 s (12 atoms, 70 k-points, 4 steps) to 53 s (28 atoms, 28 k-points, 5 steps) on 16 vCPUs (AMD EPYC), summing to 1.8 min.", "Our DFT code, r²SCAN relaxation in a fixed cell (8 atoms, 100 k-points, cell with vacuum, 4 steps): 32 s on 4 vCPUs (AMD EPYC).", "Our DFT code, r²SCAN single point, 3 runs (cell with vacuum): from 24 s (12 atoms, 165 k-points) to 43 s (28 atoms, 66 k-points) on 16 vCPUs (AMD EPYC), summing to 97 s.", "Our DFT code, r²SCAN single point, 7 runs: from 13 s (2 atoms, 4,050 k-points) to 70 s (4 atoms, 2,046 k-points) on 4 vCPUs (AMD EPYC), summing to 4.1 min.", "Together these used 95 vCPU-minutes.", "These runs were for 5 cuts of its faces together."]}}